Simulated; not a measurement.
{"film": "amorphous InGaZnO₄", "defect": "an oxygen vacancy", "method": "Plane-wave PAW DFT in VASP 6.6.1, with the potentials In_d, Ga_d_GW, Zn, O and H, at 450 eV, in a periodic amorphous cell of about 72 metal atoms, made self-consistent at the one k-point (¼, ¼, ¼). Each run begins with a rough one in PBEsol, which in a charged cell gives a BRMIX warning, as it starts from neutral atoms. Every run is a single point at a structure that r²SCAN relaxed in our DFT code, in a cell that a learned potential had quenched. A defect's structure is a minimum from a search about one site. It needn't be the lowest there, nor its charge the stable one. The cell has one defect for about 100 O, and a uniform background cancels any charge. Its O are matched to the perfect film's by the least movement, which also names any vacant site, and a distance from the defect is from the nearest of that site and its H. r²SCAN and LAK are meta-GGAs, and HSE06 is a screened hybrid. A hyperfine coupling, as ESR or ENDOR sees it, is between the cell's one unpaired electron and a nucleus, with the atoms at rest, scalar relativity and no spin–orbit coupling. It has an isotropic (Fermi contact) part and a dipolar one, and its principal values include both. The core's polarisation is included for O, and left out for the metals. The nuclear g-factors are 5.586 for ¹H, −0.758 for ¹⁷O, 1.231 for ¹¹⁵In, 1.344 for ⁶⁹Ga and 0.350 for ⁶⁷Zn, from PySCF's table. An atom's spin is that within its own sphere, so the atoms' spins add up to less than one, and H's small sphere holds only about 37% of a neutral H atom's. The spread is the share of the atoms over which the spin lies, by the participation ratio of their spins' sizes. The pattern's standard deviation is that in field of all the ESR lines together, resolved splittings included, from the couplings of all the cell's In, Ga and H, taken as those isotopes, over all directions, at a g of 2 and in a much greater field. It isn't one line's width, and where one nucleus gives most of it, ESR may see separate lines. In, Ga and Zn count as bonded to O within 2.65, 2.35 and 2.5 Å, and to H within 2.45, 2.2 and 2.25, and H to O within 1.3.", "film's_making": "The film is modelled by 8 cubic, periodic and stoichiometric cells of 168 atoms, with no surface and no hydrogen of their own. A learned potential cooled each from a melt, at 10 K/ps from 1,900 to 700 K, at no pressure. r²SCAN relaxed the cells to zero pressure, though a cube keeps a shear stress of about 1 GPa, and aged them: it put a vacancy (neutral, and +2) or a proton at each O, or a hydride beside each metal atom, relaxed, undid that and relaxed again, and kept any form that was over 0.04 eV lower with no O–O or metal–metal bond. A wider search can still find lower ones. A sputtered or ALD film isn't made so, and its structure may differ.", "known_errors": "Such a form is almost never the stable one, and many sites have none. Of about 2,100, 99% lay over the mean of the two neighbouring charges in HSE06, and a neutral H atom by 1.7 to 3.2 eV. In eight small radicals in r²SCAN, each element's largest principal values were on average within 3% of those of PySCF with all electrons. In another, whose spin lies in a p orbital of O, r²SCAN's isotropic part there was 50% too large, and HSE06's 4%. At a Zn with spin in its d shell, the core's term that is left out can exceed the isotropic coupling. In six defects' cells in r²SCAN, four k-points moved the largest isotropic coupling by at most 3%, though in three the gap closed, so a larger cell, which wasn't tried, might not hold the electron so. LAK's and HSE06's values are at r²SCAN's structure, and would differ at their own. No second code has repeated a film.", "lab_check": "Against the largest principal values at ten nuclei, of interstitial Zn in ZnSe, H in CaF₂, muonium in MgO and the radicals ZnH, GaO and InO, HSE06's median miss was 5%, with eight within 30%, which passes our bars of 15% and three quarters. r²SCAN's was 5%, and LAK's 6%. But the only Ga and In among them, in GaO and InO, were 46 and 68% too small in HSE06, 30 and 44% in r²SCAN, and 10 and 12% in LAK. We found no measured coupling of a vacancy, or in a film.", "series": "Hyperfine couplings: oxygen vacancies in amorphous InGaZnO₄", "cell": {"name": "cell 7, site 140, from a later search", "atoms_with_no_defect": "In24 Ga24 Zn24 O96", "side_Å": 12.85, "film's_density_g/cm³": 5.84}, "charge": "+1", "metals_about_the_vacant_site_in_the_perfect_film": "In2Ga", "atoms_within_4_Å_of_the_defect_or_described_below,_by_their_numbers_in_this_cell,_xyz_in_Å": "the vacant site: 0.00 0.00 0.00; Ga 27: 1.69 -0.51 0.57; In 19: -1.26 -1.23 1.23; O 143: 0.96 -1.91 1.64; O 150: -1.76 -2.22 -0.55; O 122: -2.03 2.14 0.14; In 13: -1.16 2.17 -1.78; O 166: 2.84 -0.96 -0.79; O 76: 0.90 2.27 -2.03; O 153: 1.35 2.82 0.68; O 102: 2.72 0.61 1.57; O 139: -1.03 -0.41 3.10; O 72: -1.40 0.47 -2.94; O 158: 0.52 -2.09 -2.81; O 165: -3.39 -0.41 1.37; Ga 33: -3.54 1.04 0.18; Ga 32: -0.06 -0.55 -3.67; O 146: -3.67 0.07 -1.40; Ga 45: 3.17 2.29 0.67; In 1: 4.92 -0.61 -0.57; Ga 29: 1.38 -3.68 1.35", "about_this_form": ["In r²SCAN this form's highest filled level lies over the conduction edge or within 0.6 eV of it, so in a larger cell the band may take its electrons."], "electrons": "one more than O²⁻, OH⁻, H⁻ and H₂ need", "energy_over_the_mean_of_the_two_neighbouring_charges'_forms_in_HSE06_in_dft,_which_is_positive_if_this_form_is_never_the_stable_one_eV": 0.3, "spin's_spread": {"r²SCAN": 0.042, "LAK": 0.043, "HSE06": 0.036}, "atom_with_the_most_spin_in_its_sphere": {"r²SCAN": "Ga 27", "LAK": "Ga 27", "HSE06": "Ga 27"}, "nuclei,_which_are_any_H_and_the_atoms_with_the_most_spin_or_contact_density": [{"nucleus": "⁶⁹Ga of atom 27", "neighbours": "O at 1.82, 1.84 and 1.90 Å; nearest metal In at 3.11 Å", "from_the_defect_Å": 1.85, "in_the_perfect_film": "O at 1.82, 1.83, 1.85 and 1.91 Å; nearest metal In at 3.09 Å", "moved_from_there_Å": 0.05, "spin_in_s,_p_and_d": {"r²SCAN": "0.103 0.088 0.006", "LAK": "0.104 0.084 0.005", "HSE06": "0.107 0.090 0.008"}, "isotropic_coupling_MHz": {"r²SCAN": 2019, "LAK": 2053, "HSE06": 2070}, "principal_values_MHz": {"r²SCAN": [1961, 1962, 2134], "LAK": [1991, 1992, 2176], "HSE06": [2009, 2011, 2189]}}, {"nucleus": "¹⁷O of atom 143", "neighbours_(and_how_many_O_each_metal_has)": "Ga at 1.85 Å (4 O), Ga at 1.90 Å (3 O), Zn at 2.27 Å (5 O), In at 2.36 Å (5 O)", "from_the_defect_Å": 2.69, "in_the_perfect_film": "Ga at 1.83 Å (4 O), Ga at 1.91 Å (4 O), Zn at 2.19 Å (5 O), In at 2.45 Å (6 O)", "moved_from_there_Å": 0.06, "spin_in_s,_p_and_d": {"r²SCAN": "0.014 0.067 0.000", "LAK": "0.014 0.071 0.000", "HSE06": "0.015 0.066 0.000"}, "isotropic_coupling_MHz": {"r²SCAN": -129, "LAK": -130, "HSE06": -140}, "principal_values_MHz": {"r²SCAN": [-116, -116, -156], "LAK": [-116, -117, -156], "HSE06": [-126, -126, -168]}}, {"nucleus": "¹¹⁵In of atom 19", "neighbours": "O at 2.06, 2.10, 2.10, 2.28 and 2.36 Å; nearest metal Ga at 2.96 Å", "from_the_defect_Å": 2.15, "in_the_perfect_film": "O at 2.08, 2.11, 2.13, 2.14, 2.29 and 2.45 Å; nearest metal Ga at 2.98 Å", "moved_from_there_Å": 0.08, "spin_in_s,_p_and_d": {"r²SCAN": "0.021 0.023 0.009", "LAK": "0.021 0.025 0.009", "HSE06": "0.025 0.025 0.009"}, "isotropic_coupling_MHz": {"r²SCAN": 625, "LAK": 584, "HSE06": 697}, "principal_values_MHz": {"r²SCAN": [592, 598, 685], "LAK": [549, 554, 649], "HSE06": [661, 665, 764]}}, {"nucleus": "¹⁷O of atom 102", "neighbours_(and_how_many_O_each_metal_has)": "Ga at 1.82 Å (3 O), Ga at 1.96 Å (5 O), In at 2.14 Å (6 O)", "from_the_defect_Å": 3.2, "in_the_perfect_film": "Ga at 1.83 Å (4 O), Ga at 1.95 Å (5 O), In at 2.13 Å (6 O)", "moved_from_there_Å": 0.06, "spin_in_s,_p_and_d": {"r²SCAN": "0.004 0.034 0.000", "LAK": "0.004 0.038 0.000", "HSE06": "0.005 0.033 0.000"}, "isotropic_coupling_MHz": {"r²SCAN": -39.5, "LAK": -39.7, "HSE06": -39.9}, "principal_values_MHz": {"r²SCAN": [-32.2, -32.4, -54.1], "LAK": [-32.1, -32.6, -54.4], "HSE06": [-32.7, -32.9, -54.2]}}, {"nucleus": "⁶⁹Ga of atom 29", "neighbours": "O at 1.82, 1.85, 1.86 and 1.93 Å; nearest metal Zn at 2.88 Å", "from_the_defect_Å": 4.16, "in_the_perfect_film": "O at 1.83, 1.83, 1.86 and 1.93 Å; nearest metal Zn at 2.88 Å", "moved_from_there_Å": 0.04, "spin_in_s,_p_and_d": {"r²SCAN": "0.008 0.006 0.001", "LAK": "0.007 0.006 0.001", "HSE06": "0.008 0.006 0.001"}, "isotropic_coupling_MHz": {"r²SCAN": 161, "LAK": 146, "HSE06": 155}, "principal_values_MHz": {"r²SCAN": [156, 157, 170], "LAK": [141, 142, 155], "HSE06": [150, 151, 165]}}, {"nucleus": "¹¹⁵In of atom 1", "neighbours": "O at 2.12, 2.15, 2.17, 2.17 and 2.31 Å; nearest metal Zn at 3.09 Å", "from_the_defect_Å": 4.99, "in_the_perfect_film": "O at 2.11, 2.16, 2.17, 2.19 and 2.30 Å; nearest metal Zn at 3.09 Å", "moved_from_there_Å": 0.02, "spin_in_s,_p_and_d": {"r²SCAN": "0.007 0.001 0.001", "LAK": "0.007 0.002 0.001", "HSE06": "0.007 0.002 0.001"}, "isotropic_coupling_MHz": {"r²SCAN": 228, "LAK": 181, "HSE06": 190}, "principal_values_MHz": {"r²SCAN": [226, 226, 232], "LAK": [178, 178, 185], "HSE06": [188, 188, 195]}}], "ESR_pattern's_standard_deviation_mT": {"whole": {"r²SCAN": 106.7, "LAK": 104.0, "HSE06": 111.8}, "without_the_nucleus_that_adds_most": {"r²SCAN": 69.8, "LAK": 63.8, "HSE06": 75.2}}, "run_times": ["r²SCAN single point with spin, and hyperfine couplings, in VASP (167 atoms): 1,490 s on 16 vCPUs (Intel Xeon).", "LAK single point with spin, and hyperfine couplings, in VASP (167 atoms): 2,443 s on 16 vCPUs (Intel Xeon).", "HSE06 single point with spin, and hyperfine couplings, in VASP (167 atoms): 3,115 s on 32 vCPUs (Intel Xeon)."]}